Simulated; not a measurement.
{"formula": "K3Co2O4", "space_group": "C2/c", "property": "effective masses", "method": {"name": "r²SCAN+U without spin–orbit coupling or phonons, as the bare bands' conductivity masses, averaged over each edge's carriers at 300 K", "program": "The DFT code and BoltzTraP2 26.3.1"}, "notes": ["A carrier's mass is the harmonic mean over directions.", "The distance to the next band is the least at one k-point, among the states within 0.1 eV of the edge.", "A density-of-states mass is that of one band with both spins which would hold as many carriers.", "The moments are held in their order, which a real crystal may have lost at 300 K. Another order, even of nearly the same energy, can halve or double a heavy mass.", "Values are capped at 50 mₑ. A heavier mass is only rough, and the interpolation's noise can make it far too light.", "These masses can depend strongly on the U, and with the same U two codes differed by a quarter in one of our tests. Real carriers in such a crystal may hop as small polarons, which are left out.", "Coordinates of k are in the reciprocal axes of the conventional cell.", "The remaining notes are on the crystal's structure and ground state.", "In our tests on oxides, the gap in r²SCAN with a U missed measured ones by 0.5 eV on average, and was about as often too wide as too narrow.", "r²SCAN+U can choose the wrong magnetic order, or give one to a crystal that really has none.", "With a U, an order of the d orbitals can distort a crystal far more than it really does."], "caution": "Some of these results are doubtful; see the notes after them.", "structure": {"cell": {"a": 6.084, "b": 9.137, "c": 10.565, "beta": 90.83}, "sites": [["K", "4e", 0, 0.2978, 0.25], ["K", "8f", 0.0039, 0.3523, 0.5718], ["Co", "4a", 0, 0, 0], ["Co", "4e", 0, 0.9328, 0.25], ["O", "8f", 0.2004, 0.0733, 0.8859], ["O", "8f", 0.2056, 0.0662, 0.6134]], "relaxed_in": "r²SCAN+U (U = 2.3 eV on Co)", "starting_structure": "a guess, made by putting other elements into another crystal's structure, and relaxing or resizing it with learned potentials"}, "values": {"electron_mass_mₑ": 2.5, "electron_masses_by_direction_mₑ": {"at 4° from c": 1.3, "at 4° from the normal to the bc plane": 2.2, "along b": "over 50"}, "electron_density_of_states_mass_mₑ": 3.7, "effective_density_of_conduction_states_at_300_K_per_cm3": 1.8e+20, "conduction_bottom_at": "near k = (0.5, 0, 0)", "distance_to_the_next_conduction_band_of_its_spin_eV": 0.17, "distance_to_the_conduction_bottom_of_the_other_spin_eV": 0.06, "hole_mass_mₑ": 4.8, "hole_masses_by_direction_mₑ": {"at 2° from c": 1.9, "along b": 15, "at 2° from the normal to the bc plane": 36}, "hole_density_of_states_mass_mₑ": 4.9, "effective_density_of_valence_states_at_300_K_per_cm3": 2.7e+20, "valence_top_at": "Γ", "distance_to_the_next_valence_band_of_its_spin_eV": 0.12, "distance_to_the_valence_top_of_the_other_spin_eV": 0.38}, "ground_state": {"method": "r²SCAN+U", "program": "dft", "energy_above_hull_meV_per_atom": 12, "magnetic_order": "ferromagnetic", "kind_of_order_is_decided_in_this_method": false}, "notes_on_the_results": {"notes": ["Electrons, whose edge lies at a point near k = (0.5, 0, 0): 1.31 mₑ at 4° from c, 2.24 at 4° from the normal to the bc plane and 130 along b, with a harmonic mean of 2.47. Their density-of-states mass, that of one band with both spins which would hold as many carriers as all their valleys do, is 3.72 mₑ. At the edge's own wavevector, the next band of its spin lies 0.49 eV higher. Among the states within 0.1 eV of the edge, that vertical distance falls to about 0.17 eV. The other spin's edge lies about 0.06 eV higher.", "HSE06 puts the conduction bottom at zone-boundary point k = (0, 1, 0), so the electrons' masses may differ from these.", "The remaining notes are on the crystal's structure and ground state.", "The crystal's relaxation began in space group Cmcm with 18 atoms in the primitive cell, and didn't keep that symmetry.", "The magnetic order is undecided, since the lowest states are too close to rank with confidence.", "The gap depends on the order: in r²SCAN+U and on the same k-points, another state, with opposed spins and no net moment, has a gap that is 0.11 eV wider."], "on_the_method": {"known_error": "We have no test on magnets or on bands as narrow as its holes', whose masses depend strongly on the functional and the U, and whose real carriers often hop as small polarons."}}, "run_times": {"this_property": ["r²SCAN+U single point with band energies, 7 runs (18 atoms, 128 k-points, spin-polarised): from 21 s (bands at 21 k-points) to 62 s (bands at 285 k-points) on 16 vCPUs (Intel Xeon), summing to 5.0 min.", "BoltzTraP2, band interpolation and Boltzmann transport (18 atoms, 12 bands, 588 irreducible k-points): 23 s on 4 vCPUs (Intel Xeon).", "Together these used 82 vCPU-minutes."]}}